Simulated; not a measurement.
{"formula": "Ca3Fe2O5Cl2", "space_group": "I4/mmm", "property": "magnetic ground state among collinear orders", "method": {"name": "r²SCAN+U+rVV10 (U = 2.5 eV on Fe)", "program": "dft", "known_error": "On oxides and halides with a U in our tests, it told rightly whether a magnet has a net moment or is an antiferromagnet in 158 of 184, missed measured ordered moments by 0.3 μB on average, and gave an order to 10 of 11 that really have none. Its competing phases and elements may have used one too. Put on one zero, their energies agreed within 0.13 meV per atom in nine of ten, but about one magnetic run in fifty ended in another state."}, "notes": ["The moments are spins alone, and a site's is that within a sphere whose radius is about 0.4 of its atom's shortest bond.", "In our tests on oxides, the gap in r²SCAN with a U missed measured ones by 0.5 eV on average, and was about as often too wide as too narrow."], "caution": "Some of these results are doubtful; see the notes after them.", "values": {"magnetic_order": "antiferromagnetic", "kind_of_order_is_decided_in_this_method": true, "net_moment_μB_per_formula_unit": 0.0, "site_moments_μB": {"Fe": [3.76, -3.76]}, "list_of_orders": [{"order": "the ground state's order (spins opposed in all of the Fe–Fe pairs at 3.79 Å, all at 3.88 Å and half at 8.11 Å)", "energy_meV_per_magnetic_atom": -321}, {"order": "spins opposed in none of the Fe–Fe pairs at 3.79 Å, all at 3.88 Å and half at 8.11 Å", "energy_meV_per_magnetic_atom": -237}, {"order": "spins opposed in all of the Fe–Fe pairs at 3.79 Å, half at 3.88 Å and half at 8.11 Å", "energy_meV_per_magnetic_atom": -225}, {"order": "spins opposed in none of the Fe–Fe pairs at 3.79 Å, half at 3.88 Å and half at 8.11 Å", "energy_meV_per_magnetic_atom": -129}, {"order": "parallel spins", "energy_meV_per_magnetic_atom": 0}]}, "structure": {"cell": {"a": 3.859, "c": 22.872}, "sites": [["Ca", "2a", 0, 0, 0], ["Ca", "4e", 0, 0, 0.1554], ["Fe", "4e", 0, 0, 0.4179], ["O", "2b", 0, 0, 0.5], ["O", "8g", 0, 0.5, 0.0932], ["Cl", "4e", 0, 0, 0.2948]], "relaxed_in": "r²SCAN+U+rVV10 (U = 2.5 eV on Fe)", "starting_structure": "a calculated one from the Materials Project"}, "ground_state": {"method": "r²SCAN+U+rVV10", "program": "dft", "energy_above_hull_meV_per_atom": 16}, "notes_on_the_results": {"notes": ["By their coarse meshes of k-points, the list's energies can be several meV off.", "Spins are opposed in all of the Fe–Fe pairs at 3.76 Å and in all at 3.86 Å. The pairs that O bridges at over 140° are Fe–O–Fe at 3.76 Å (180°) and 3.86 Å (165°), all opposed.", "This is the lowest state found from nine collinear starts. The list's distances and energies, per Fe, are from rougher runs with fewer k-points, on the structure relaxed from parallel spins. With the two compared states relaxed and with the full k-points, this state lies 328 meV per Fe below parallel spins. The list leaves out further states, from −107 up."]}}